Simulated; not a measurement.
{"formula": "PrLuSe3", "space_group": "Cmcm", "property": "an insulator's band gap by Slater's half-occupation idea, a semilocal stand-in for GW", "method": {"name": "the DFT-1/2 method, starting from the crystal as relaxed in r²SCAN+rVV10", "program": "VASP 6.6.1; Quantum ESPRESSO 7.5 for the free atoms' tabulated potentials", "run_in": "PBEsol-1/2", "in_general": "Ferreira, Marques and Teles's method (2008) adds to PBEsol the change in an atom's potential on losing half an electron, cut off to give the widest gap. It is self-consistent, without spin–orbit coupling. Against Tran and Blaha's measured gaps (2017), ours average 0.3 eV too wide for 32 semiconductors (at worst 1.0), and too narrow for five wide-gap oxides (0.5), seven wide-gap halides (1.0), and copper(I) oxide and halides (0.9). Quantum ESPRESSO's atomic code gives that change in the potential, and VASP the levels. Our own scripts trim the change, add it to the PAW data, choose the shells and radii, and find the band edges.", "caveats": ["Its base functional and its rule for d shells were kept here partly because the alternatives overshot measured gaps further, and this crystal may have been among those compared.", "Our PAW files hold the 4f electrons of Pr in the core, as those of a trivalent ion, so its 4f moments and levels are left out unless a method treats that shell by name."]}, "values": {"band_gap_in_PBEsol-1/2_in_eV": 1.69, "excess_of_the_least_direct_gap_over_the_band_gap_in_PBEsol-1/2_in_eV": 0.46}, "structure": {"cell": {"a": 4.02, "b": 13.026, "c": 9.926}, "sites": [["Pr", "4c", 0, 0.2522, 0.25], ["Lu", "4a", 0, 0, 0], ["Se", "4c", 0, 0.9163, 0.25], ["Se", "8f", 0, 0.3573, 0.5613]], "relaxed_in": "r²SCAN+rVV10", "starting_structure": "a measured one from the Crystallography Open Database"}, "notes_on_the_results": {"notes": ["Band gap in PBEsol-1/2, by VASP, on the structure that r²SCAN+rVV10 gave: 1.69 eV, indirect, from Γ to the zone-boundary point k = (0, 1, 0). The least direct gap is 2.15 eV, at a point near k = (0, 0.74, 0). Here k is in the reciprocal axes of the conventional cell.", "In plain PBEsol, the valence top's projection on the atoms' orbitals is 92% Se p. Half an electron was taken from Se 4p.", "The radius was scanned on a coarser k-mesh, where plain PBEsol gives a gap of 0.31 eV. With Se 4p's potential cut off at 1.66, 1.94 and 2.27 Å, the gap is 1.49, 1.69 and 1.54 eV, so 1.97 Å was taken, at the peak of a curve through those.", "With the correction, the projection is 94% Se p at the valence top, and 49% Pr d and 34% Lu d at the conduction bottom.", "Band gap in r²SCAN+rVV10 itself, by our DFT code in the ground state: 0.69 eV, indirect, from Γ to the zone-boundary point k = (0, 1, 0)."]}, "run_times": {"this_calculation": ["VASP, PBEsol-1/2 ground state and band-edge search, with the coarser runs that choose the correction (10 atoms, 80 k-points): 3.0 min on 16 vCPUs (Intel Xeon)."]}}